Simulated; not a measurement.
{"formula": "Cu2CdSiSeS3", "space_group": "Cm", "property": "Seebeck coefficient against doping and temperature", "of": {"carriers": "holes"}, "method": {"name": "Boltzmann equation at a constant relaxation time, on r²SCAN's bands with spin–orbit coupling", "program": "The DFT code and BoltzTraP2 26.3.1"}, "notes": ["BoltzTraP2 interpolated the bands from 590 k-points that symmetry leaves distinct, and misses further points near the edges by about 1 meV.", "Each mass is that of one parabolic band with as many holes and the same conductivity or Seebeck coefficient.", "The values without an axis are for grains of all orientations side by side. In so low a symmetry the axes are the conductivity's principal ones, which are found anew at each doping and temperature.", "While one sign of carrier conducts, the coefficient depends on how the relaxation time changes with energy, and not on its length. The second set of values has scattering in proportion to the density of states, which in doped crystals missed measurements by more, nearly always falling short, and sometimes had the wrong sign.", "Doping only moves the Fermi level in the static crystal's bands, which is crude at 10²¹ per cm³. Phonon drag and polarons are left out, and whether the crystal can be so doped or so heated isn't calculated.", "The remaining notes are on the crystal's structure and ground state.", "r²SCAN puts Cu's and Ag's filled d levels too high, so such a compound's gap is typically 0.6 to 1.1 eV too narrow, and can close."], "caution": "Some of these results are doubtful; see the notes after them.", "values": {"net_doping_per_cm3": [1e+18, 1e+19, 1e+20, 1e+21], "seebeck_coefficient_microvolt_per_K": {"300 K": [626, 430, 248, 116], "600 K": [757, 559, 364, 185], "900 K": [796, 613, 416, 224]}, "seebeck_coefficient_with_scattering_by_density_of_states_microvolt_per_K": {"300 K": [502, 308, 140, 42], "600 K": [643, 446, 255, 102], "900 K": [77, 514, 329, 154]}, "seebeck_coefficient_by_axis_microvolt_per_K": {"best conducting": {"300 K": [606, 410, 230, 128], "600 K": [770, 572, 376, 191], "900 K": [801, 616, 418, 223]}, "second": {"300 K": [651, 454, 267, 98], "600 K": [740, 542, 348, 179], "900 K": [794, 611, 415, 229]}, "third": {"300 K": [624, 428, 249, 119], "600 K": [760, 562, 366, 184], "900 K": [791, 612, 414, 220]}}, "conductivity_over_relaxation_time_1e18_per_ohm_m_s": {"300 K": [0.024, 0.24, 2.4, 21], "600 K": [0.02, 0.2, 2.0, 19], "900 K": [0.017, 0.17, 1.7, 16]}, "conductivity_over_relaxation_time_by_axis_1e18_per_ohm_m_s": {"best conducting": {"300 K": [0.03, 0.3, 2.8, 27], "600 K": [0.024, 0.24, 2.4, 24], "900 K": [0.022, 0.21, 2.1, 20]}, "second": {"300 K": [0.025, 0.25, 2.6, 22], "600 K": [0.021, 0.21, 2.1, 18], "900 K": [0.017, 0.17, 1.7, 16]}, "third": {"300 K": [0.018, 0.18, 1.7, 16], "600 K": [0.015, 0.15, 1.5, 14], "900 K": [0.013, 0.13, 1.3, 12]}}, "undoped_seebeck_coefficient_microvolt_per_K": {"900 K": -482}, "undoped_seebeck_coefficient_with_scattering_by_density_of_states_microvolt_per_K": {"900 K": -654}, "undoped_seebeck_coefficient_by_axis_microvolt_per_K": {"best conducting": {"900 K": -453}, "second": {"900 K": -484}, "third": {"900 K": -514}}, "undoped_conductivity_over_relaxation_time_1e18_per_ohm_m_s": {"900 K": 0.0047}, "undoped_conductivity_over_relaxation_time_by_axis_1e18_per_ohm_m_s": {"best conducting": {"900 K": 0.0052}, "second": {"900 K": 0.0048}, "third": {"900 K": 0.0042}}, "undoped_carriers_of_each_sign_per_cm3": {"900 K": 3.6e+16}, "fermi_level_below_the_valence_band_top_eV": {"300 K": [-0.11, -0.05, 0.02, 0.12], "600 K": [-0.3, -0.18, -0.06, 0.08], "900 K": [-0.52, -0.34, -0.16, 0.03]}, "conductivity_mass_in_electron_masses": {"300 K": [1.2, 1.2, 1.2, 1.3], "600 K": [1.4, 1.4, 1.4, 1.5], "900 K": [1.6, 1.6, 1.7, 1.8]}, "seebeck_mass_in_electron_masses": {"300 K": [2.8, 2.8, 3.1, 4.3], "600 K": [3.9, 3.9, 3.9, 4.2], "900 K": [3.9, 3.9, 3.9, 3.9]}, "highest_power_factor_over_relaxation_time_1e10_W_per_m_K2_s": {"300 K": 29, "600 K": 64, "900 K": 81}, "doping_at_that_power_factor_per_cm3": {"300 K": 1e+21, "600 K": 1e+21, "900 K": 1e+21}, "seebeck_coefficient_at_that_power_factor_microvolt_per_K": {"300 K": 116, "600 K": 185, "900 K": 224}, "gap_of_these_bands_eV": 1.24}, "structure": {"cell": {"a": 7.823, "b": 7.805, "c": 6.473, "beta": 126.49}, "sites": [["Cu", "4b", 0, 0.2357, 0], ["Cd", "2a", 0.4908, 0, 0.4784], ["Si", "2a", 0.9813, 0, 0.4806], ["Se", "2a", 0.3443, 0, 0.7537], ["S", "2a", 0.8945, 0, 0.7394], ["S", "4b", 0.3595, 0.2823, 0.2265]], "relaxed_in": "r²SCAN", "starting_structure": "a calculated one from the Open Quantum Materials Database"}, "ground_state": {"method": "r²SCAN", "program": "dft", "energy_above_hull_meV_per_atom": 14, "magnetic_order": "none"}, "notes_on_the_results": {"notes": ["The undoped crystal's own electrons and holes change the coefficient by 10 μV/K or more up to 10¹⁸ per cm³ at 900 K, and the second set's often at heavier doping and lower temperature too. Those values hang on the gap, and on giving electrons and holes the same relaxation time. r²SCAN usually makes a gap too narrow. HSE06 gives these bands a gap of 2.08 eV.", "The bands have a gap of 1.24 eV, against a gap of 1.24 eV without spin–orbit coupling.", "Within 0.3 eV of their top, the valence bands have maxima at Γ (one valley), at Γ (one valley, 0.02 eV lower), at the zone-boundary point k = (1, 0, −0.5) (one valley, 0.08 eV lower), at Γ (one valley, 0.13 eV lower) and further off at other points. Here k is in the reciprocal axes of the conventional cell. Valleys with a barrier of under 15 meV between them count as one.", "The undoped values hang on the gap, and the coefficient above all on the assumption that electrons and holes have the same relaxation time. At 900 K they hold only for a perfect crystal, since a real one's defects can outnumber so few carriers. At 300 and 600 K the gap is too wide for the sums to give them.", "The highest power factor is sought among the dopings of 10¹⁷ to 10²¹ per cm³ that give the coefficient the carriers' own sign, and leave the Fermi level within 0.5 eV of the gap. At 300, 600 and 900 K it is still rising at one of those limits."], "on_the_method": {"known_error": "In our only tests with gaps over 1 eV in r²SCAN, on three oxides and TiCoSb, whose gaps reach 2.2 eV, it fell short of all 14 measured coefficients, typically by a third."}}, "run_times": {"this_property": ["r²SCAN+SOC single point with band energies, 3 runs (8 atoms, 60 k-points): from 24 s (bands at 72 k-points) to 70 s (bands at 270 k-points) on 16 vCPUs (AMD EPYC), summing to 2.6 min.", "r²SCAN+SOC single point with band energies (8 atoms, 60 k-points, bands at 5 k-points): 36 s on 4 vCPUs (AMD EPYC).", "BoltzTraP2, band interpolation and Boltzmann transport (8 atoms, 14 bands, 590 irreducible k-points): 35 s on 4 vCPUs (Intel Xeon).", "BoltzTraP2, band interpolation and search for valleys (8 atoms, 14 bands, 590 irreducible k-points): 26 s on 4 vCPUs (Intel Xeon).", "Together these used 48 vCPU-minutes."]}}